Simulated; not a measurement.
{"material": "AlN with Mg on 16.7% of the cation sites and Ta on 8.33% of the cation sites, as a (0001) film at -1% biaxial strain", "series": ["AlN with 8 Mg on cation sites and 4 Ta on cation sites, in a cell of 48 formula units, as a film: the strain changes", "AlN with 2n Mg on cation sites and n Ta on cation sites, in a cell of 48 formula units, as a film at -1% strain: the number n changes"], "method": "Plane-wave PAW DFT in our DFT code, with static nuclei, in a neutral periodic cell of 48 formula units, Al36Mg8Ta4N48. Structures were searched with the learned potential PET-MAD, which also proposed the steps, and relaxed on r²SCAN+rVV10's forces at the k-point (¼, ¼, ¼). Values in r²SCAN, PBEsol and LDA are each relaxed again in that functional, on its own lattice, and HSE06's are single points on the r²SCAN+rVV10 structures. Energies, gaps and charges are taken on four k-points that include Γ, after a search for lower electronic states, which also tries spin in the main method, and in the others if the gap is narrow. A gap is between the last filled and the first empty level there, a defect's included. The smooth cutoff is centred at 570 eV, or 510 eV in HSE06. The film is a bulk cell with no surfaces, whose plane is held at this strain from the same composition's stress-free wurtzite phase (positive is tensile). Its height is free. The cations are in one fixed quasi-random arrangement. Coordinations are Hoppe's effective ones, with their weighted bond lengths. The layered structure is the wurtzite's own cell, relaxed with each column's mean buckling held at zero, so it needn't be a minimum. Two cells' levels are lined up by the mean electrostatic potential at their N atoms. There is no vibrational, surface or interface energy.", "known_errors": ["The checks against measurements give mean differences, for r²SCAN+rVV10 unless another method is named. Our marks were set beforehand. A value's is in brackets, and changes between compositions or stresses have to be within 50% of their size, with 80% going the right way.", "The lattice constant a, against AlScN and GaScN films: 0.8% off on 13 values (mark 1%); the changes are 31% off; 9 of 9 go the right way. This met our marks.", "The ratio c/a, against AlScN, AlBN, GaScN and ZnMgO films: 0.9% off on 20 values (mark 1.5%); the changes are 33% off; 12 of 12 go the right way. This met our marks.", "The HSE06 gap, against AlScN, AlBN, AlYN and ZnMgO films: 12% off on 13 values (mark 10%); the changes are 39% off; 7 of 8 go the right way. This missed our marks.", "The dopant's share past which rock salt is lower than wurtzite, against where it first appears in films: 33% off on 4 values (mark 25%). This missed our marks. It's 49% against 35 to 40% in AlScN, 37% against 58% in ZnMgO, and 19% against 30% in AlCrN.", "Other dopants weren't checked, nor the effects of vacancies or strain.", "VASP's r²SCAN+rVV10 differs by 1% on 7 energies (of 339 meV per formula unit on average).", "In undoped crystals, on 33 energies (of 350 meV per formula unit on average), the differences from the RPA are 3% for r²SCAN+rVV10, 5% for r²SCAN, 9% for PBEsol, 6% for LDA and 4% for HSE06.", "A doped cell's stress-free phases are searched twice, the second time harder. So a lower form may remain.", "Another quasi-random arrangement of the dopants changed 36 energies between phases by 5% on average, and 27 meV per formula unit at most."], "energy_over_the_wurtzite_phase_meV_per_formula_unit": {"layered hexagonal (held flat)": {"r²SCAN+rVV10": 393.5, "r²SCAN": 399.7, "PBEsol": 357.0, "LDA": 359.5, "HSE06": 393.3, "methods_agree_on_the_sign": "yes"}}, "lowest_of_these": {"r²SCAN+rVV10": "wurtzite", "r²SCAN": "wurtzite", "PBEsol": "wurtzite", "LDA": "wurtzite", "HSE06": "wurtzite"}, "changes": {"from": "AlN with Mg on 16.7% of the cation sites and Ta on 8.33% of the cation sites, as a (0001) film at 0% biaxial strain", "the layered hexagonal (held flat) phase's energy over the wurtzite phase's, in meV per formula unit": {"r²SCAN+rVV10": 76.5, "r²SCAN": 75.0, "PBEsol": 74.5, "LDA": 77.6, "HSE06": 75.3, "methods_agree_on_the_sign": "yes"}, "the wurtzite phase's gap, in eV": {"r²SCAN+rVV10": -0.11, "r²SCAN": -0.1, "PBEsol": -0.11, "LDA": -0.12, "HSE06": -0.11, "methods_agree_on_the_sign": "yes"}, "the wurtzite phase's last filled and first empty levels, in eV": {"HSE06": [0.04, -0.07]}}, "phases": {"wurtzite": {"search": "PET-MAD relaxed 17 starts, of which 17 kept this phase, and r²SCAN+rVV10 refined 1.", "r²SCAN+rVV10": {"a_A": 3.148, "c_A": 5.062, "c_over_a": 1.608, "mean_u": 0.3812, "least_and_most_buckling_of_a_column_A": [0.42, 0.7], "volume_per_cation_site_A3": 21.72, "by_element": {"Al": {"coordination": 3.9, "bond_A": 1.886, "bader_charge_e": 2.5}, "Mg": {"coordination": 3.9, "bond_A": 2.034, "bader_charge_e": 1.69}, "Ta": {"coordination": 3.9, "bond_A": 1.938, "bader_charge_e": 2.5}, "N": {"coordination": 3.9, "bond_A": 1.909, "bader_charge_e": -2.36}}, "mean_stress_in_the_plane_GPa": -4.0}, "r²SCAN": {"a_A": 3.152, "c_A": 5.07}, "PBEsol": {"a_A": 3.157, "c_A": 5.071}, "LDA": {"a_A": 3.132, "c_A": 5.027}, "gap_eV": {"r²SCAN+rVV10": 2.23, "r²SCAN": 2.25, "PBEsol": 1.88, "LDA": 1.86, "HSE06": 3.06}}, "layered hexagonal (held flat)": {"r²SCAN+rVV10": {"a_A": 3.148, "c_A": 4.484, "c_over_a": 1.424, "mean_u": 0.5, "least_and_most_buckling_of_a_column_A": [0.0, 0.0], "volume_per_cation_site_A3": 19.24, "by_element": {"Al": {"coordination": 3.4, "bond_A": 1.816, "bader_charge_e": 2.52}, "Mg": {"coordination": 3.9, "bond_A": 1.953, "bader_charge_e": 1.7}, "Ta": {"coordination": 4.0, "bond_A": 1.929, "bader_charge_e": 2.52}, "N": {"coordination": 3.5, "bond_A": 1.843, "bader_charge_e": -2.38}}, "mean_stress_in_the_plane_GPa": -37.3}, "r²SCAN": {"a_A": 3.152, "c_A": 4.503}, "PBEsol": {"a_A": 3.157, "c_A": 4.477}, "LDA": {"a_A": 3.132, "c_A": 4.426}, "gap_eV": {"r²SCAN+rVV10": 0.76, "r²SCAN": 0.78, "PBEsol": 0.48, "LDA": 0.41, "HSE06": 1.47}, "last_filled_and_first_empty_levels'_shifts_from_the_wurtzite_phase_eV": {"HSE06": [0.96, -0.63]}}}, "r²SCAN+rVV10_structure_of_the_wurtzite_phase": {"cell_A": [[9.444, 0.0, 0.0], [0.0, 10.905, 0.0], [0.0, 0.0, 10.124]], "fractional_positions": {"Al": "0.9995 0.0013 0.9968; 0.1611 0.2503 0.0000; 0.9970 0.1649 0.2468; 0.1571 0.4113 0.2512; 0.9976 0.0017 0.4999; 0.1586 0.2527 0.4923; 0.9922 0.1668 0.7519; 0.1563 0.4177 0.7554; 0.9973 0.4998 0.0001; 0.0017 0.6616 0.2546; 0.1631 0.9251 0.2563; 0.9958 0.4961 0.5022; 0.1566 0.7548 0.4981; 0.9920 0.6629 0.7514; 0.1588 0.9220 0.7560; 0.3322 0.1694 0.2583; 0.5031 0.4075 0.2549; 0.5052 0.2496 0.4904; 0.3333 0.4916 0.9997; 0.5061 0.7530 0.9899; 0.5025 0.9303 0.2578; 0.5061 0.7546 0.5009; 0.5071 0.9192 0.7525; 0.8305 0.2470 0.9984; 0.6697 0.1633 0.2517; 0.6711 0.9994 0.4993; 0.8337 0.2500 0.4994; 0.6741 0.1643 0.7499; 0.8339 0.4155 0.7507; 0.6676 0.4984 0.9937; 0.8399 0.7520 0.9901; 0.8363 0.9247 0.2523; 0.6725 0.4928 0.5071; 0.8392 0.7540 0.5034; 0.6770 0.6652 0.7533; 0.8356 0.9186 0.7522", "Mg": "0.1554 0.7553 0.9972; 0.3331 0.9997 0.0018; 0.5060 0.2503 0.0031; 0.3324 0.9986 0.4889; 0.5072 0.4149 0.7558; 0.3312 0.4902 0.4977; 0.6695 0.0004 0.9976; 0.8387 0.4098 0.2499", "Ta": "0.3310 0.1665 0.7393; 0.3300 0.6672 0.2502; 0.3322 0.6683 0.7535; 0.6719 0.6695 0.2461", "N": "0.0007 0.9997 0.1883; 0.1657 0.2482 0.1886; 0.9974 0.1648 0.4368; 0.1510 0.4136 0.4345; 0.9983 0.0037 0.6874; 0.1559 0.2552 0.6853; 0.9994 0.1690 0.9384; 0.1640 0.4166 0.9423; 0.0104 0.5070 0.1852; 0.1634 0.7530 0.2033; 0.9974 0.6639 0.4423; 0.1508 0.9121 0.4397; 0.9991 0.5003 0.6912; 0.1595 0.7518 0.6899; 0.9895 0.6577 0.9337; 0.1564 0.9241 0.9344; 0.3324 0.0019 0.2108; 0.5006 0.2455 0.2066; 0.3296 0.1812 0.4464; 0.5145 0.4154 0.4393; 0.3332 0.9919 0.6966; 0.5063 0.2402 0.6810; 0.3227 0.1772 0.9255; 0.5005 0.4278 0.9535; 0.3313 0.4953 0.1963; 0.4987 0.7572 0.1857; 0.3338 0.6781 0.4410; 0.5146 0.9098 0.4403; 0.3193 0.5041 0.7004; 0.5078 0.7470 0.6876; 0.3399 0.6608 0.9454; 0.5000 0.9058 0.9310; 0.6687 0.9972 0.2018; 0.8326 0.2371 0.1846; 0.6710 0.1638 0.4419; 0.8335 0.4154 0.4507; 0.6703 0.9978 0.6878; 0.8347 0.2512 0.6876; 0.6765 0.1711 0.9283; 0.8338 0.4158 0.9421; 0.6580 0.5061 0.1876; 0.8429 0.7522 0.1880; 0.6701 0.6652 0.4389; 0.8356 0.9147 0.4403; 0.6788 0.5076 0.6909; 0.8342 0.7525 0.6887; 0.6709 0.6676 0.9446; 0.8452 0.9109 0.9355"}}, "run_times": ["one phase's search with PET-MAD, and its r²SCAN+rVV10 relaxations in our DFT code, 2 runs (96 atoms): 186 to 250 s each on 8 vCPUs (AMD EPYC).", "one phase's r²SCAN+rVV10 relaxations in our DFT code as a clamped film, with starts and steps from PET-MAD (96 atoms): 165 s on 8 vCPUs (Intel Xeon).", "one route's r²SCAN+rVV10 relaxations and elastic bands in our DFT code, with starts and steps from PET-MAD (96 atoms): 672 s on 8 vCPUs (Intel Xeon).", "r²SCAN+rVV10 single points in our DFT code, with a search for lower electronic states and Bader charges (96 atoms): 651 s on 8 vCPUs (AMD EPYC 9755).", "the phases, bands and saddle relaxed again in r²SCAN, in our DFT code, with steps from PET-MAD (96 atoms): 526 s on 8 vCPUs (AMD EPYC).", "r²SCAN single points in our DFT code, with a search for lower electronic states (96 atoms): 331 s on 8 vCPUs (AMD EPYC).", "the phases, bands and saddle relaxed again in PBEsol, in our DFT code, with steps from PET-MAD (96 atoms): 505 s on 8 vCPUs (AMD EPYC).", "PBEsol single points in our DFT code, with a search for lower electronic states (96 atoms): 292 s on 8 vCPUs (AMD EPYC).", "the phases, bands and saddle relaxed again in LDA, in our DFT code, with steps from PET-MAD (96 atoms): 375 s on 8 vCPUs (AMD EPYC).", "LDA single points in our DFT code, with a search for lower electronic states (96 atoms): 162 s on 8 vCPUs (AMD EPYC).", "HSE06 single points in our DFT code, with a search for lower electronic states (96 atoms): 55 s on one H100."]}